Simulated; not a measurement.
{"formula": "CsInTe2", "space_group": "C2/c", "property": "a calculation that gave no result", "of": "relaxed structure and ground state", "method": {"name": "r²SCAN", "program": "ABINIT 10.8.3", "in_general": "The crystal is relaxed with density functional theory in ABINIT, a plane-wave PAW code, using r²SCAN, a meta-GGA functional, with spin. DFT starts from a learned potential's guess (PET-MAD or PET-OMat) where that lies near the starting structure, and from the starting structure too where the guess goes far. A few collinear magnetic orders are tried wherever a moment survives, and the relaxation keeps the starting symmetry unless such an order lowers it. All this is at 0 K, for perfectly ordered crystals, without zero-point energy, spin–orbit coupling, a Hubbard U or long-range dispersion forces. ABINIT's PAW files are the JTH set, which was made with PBE."}, "notes": ["Its times may leave out other runs that it had begun."], "structure": {"relaxed_in": null, "starting_structure": "a measured one from the Crystallography Open Database", "before_relaxation": {"space_group": "C2/c", "cell": {"a": 12.355, "b": 12.362, "c": 18.105, "beta": 99.89}, "sites": [["Cs", "8f", 0.0361, 0.1874, 0.3966], ["Cs", "8f", 0.2154, 0.4372, 0.1108], ["In", "8f", 0.1031, 0.1877, 0.6654], ["In", "8f", 0.1458, 0.4369, 0.8336], ["Te", "4e", 0, 0.4222, 0.25], ["Te", "4e", 0, 0.9527, 0.25], ["Te", "8f", 0.0461, 0.3127, 0.9304], ["Te", "8f", 0.2049, 0.0614, 0.5698], ["Te", "8f", 0.235, 0.1878, 0.2507]]}}, "notes_on_the_results": {"notes": ["Our own script stopped ABINIT's run of band energies, because its log had been silent for 30 minutes. But ABINIT logs only the first k-point of such a run, so it was probably still working. That is listed as an error, though the stop was ours."]}, "run_times": {"this_calculation": ["The learned potential PET-MAD, first guess at the structure, which DFT may not use (32 atoms): 13 s on 4 vCPUs (AMD EPYC).", "ABINIT, r²SCAN single point (32 atoms, 4 k-points, spin-polarised, light settings): 19 min on 16 vCPUs (AMD EPYC).", "The learned potential PET-OMat, finite-difference Hessian to precondition DFT's relaxation, 2 runs (32 atoms): 11 to 18 s each on 4 vCPUs.", "ABINIT, r²SCAN relaxation, 2 runs (32 atoms): 1.7 h (4 k-points, 8 steps) and 1.7 h (18 k-points, 4 steps) on 16 vCPUs (AMD EPYC).", "ABINIT, r²SCAN single point with band energies, unfinished, 2 runs (32 atoms): 43 min (9 k-points) and 58 min (18 k-points) on 16 vCPUs (AMD EPYC).", "Together these used 86 vCPU-hours."]}}